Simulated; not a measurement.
{"formula": "Na2In2B2P4O16(OH)2", "space_group": "P2_1/c", "property": "elastic stiffness", "method": {"name": "r²SCAN, from the stresses under strains of about 1% with the atoms relaxed, at 0 K", "program": "dft", "known_error": "In our tests of r²SCAN on semiconductors and insulators without moments, the bulk modulus was typically 6% from the measured one (167 crystals), and the shear modulus 4%, mostly too high (57)."}, "notes": ["The constants are the independent ones, in Voigt's notation, with x along a and y in the plane of a and b.", "The first three moduli are a polycrystal's, as Hill's means of Reuss's and Voigt's bounds, and they give the sound speeds and the Debye temperature. The hydrostatic bulk modulus is a single crystal's, in the limit of zero pressure. The minimum conductivity is Cahill's estimate of what vibrations alone would carry in the same solid fully disordered, at high temperature, and isn't the crystal's.", "An elastically stable crystal can still have unstable vibrations.", "The remaining notes are on the crystal's structure and ground state.", "The gap in r²SCAN is typically 20 to 30% too narrow, by our tests."], "caution": "The crystal's structure or ground state is in some doubt; see the notes after the results.", "values": {"bulk_modulus_GPa": 68.0, "shear_modulus_GPa": 38.3, "young_modulus_GPa": 96.7, "poisson_ratio": 0.26, "elastically_stable": true, "elastic_constants_GPa": {"C11": 124, "C12": 39.1, "C13": 34.0, "C22": 155, "C23": 46.0, "C33": 106, "C44": 39.9, "C55": 35.1, "C66": 31.6, "C15": 0.8, "C25": -1.4, "C35": -9.4, "C46": -0.4}, "density_g_per_cm3": 3.53, "hydrostatic_bulk_modulus_GPa": 66.7, "bulk_modulus_bounds_GPa": [66.7, 69.3], "shear_modulus_bounds_GPa": [37.5, 39.1], "universal_anisotropy_index": 0.24, "bulk_over_shear_modulus": 1.78, "young_moduli_along_x_y_z_GPa": [108, 130, 85.4], "linear_compressibilities_along_x_y_z_per_TPa": [5.26, 3.19, 6.53], "longitudinal_sound_speed_km_per_s": 5.81, "transverse_sound_speed_km_per_s": 3.29, "mean_sound_speed_km_per_s": 3.66, "debye_temperature_K": 488, "minimum_lattice_thermal_conductivity_W_per_m_K": 1.4}, "measured": ["Measured on NaInBP2O8(OH) (monoclinic): density 3.513 g/cm³ (calculated from X-ray cell)."], "structure": {"cell": {"a": 5.184, "b": 16.823, "c": 8.98, "beta": 121.24}, "sites": [["Na", "4e", 0.0221, 0.1618, 0.1641], ["In", "4e", 0.4771, 0.6598, 0.7992], ["H", "4e", 0.2711, 0.0289, 0.5206], ["B", "4e", 0.3518, 0.5242, 0.2432], ["P", "4e", 0.2328, 0.6689, 0.078], ["P", "4e", 0.2609, 0.0873, 0.9326], ["O", "4e", 0.0164, 0.6357, 0.6197], ["O", "4e", 0.0588, 0.1993, 0.5795], ["O", "4e", 0.1487, 0.5861, 0.1248], ["O", "4e", 0.1777, 0.0132, 0.8115], ["O", "4e", 0.3432, 0.7199, 0.2405], ["O", "4e", 0.362, 0.0572, 0.1199], ["O", "4e", 0.4231, 0.0318, 0.6432], ["O", "4e", 0.487, 0.6588, 0.0398], ["O", "4e", 0.4852, 0.6329, 0.5665]], "relaxed_in": "r²SCAN", "starting_structure": "a measured one from the Crystallography Open Database"}, "ground_state": {"method": "r²SCAN", "program": "dft", "energy_above_hull_meV_per_atom": 0, "magnetic_order": "none"}, "notes_on_the_results": {"notes": ["The remaining notes are on the crystal's structure and ground state.", "Learned potentials relaxed some other structures of this formula and put them higher, and DFT didn't calculate them, so one may still be lower."]}, "run_times": {"this_property": ["r²SCAN relaxation in a fixed cell for the elastic constants, 3 runs (60 atoms, 30 k-points, 7 steps): 5 to 6 s each on one H100 GPU, summing to 16 s.", "r²SCAN relaxation in a fixed cell for the elastic constants, 3 runs (60 atoms, 30 k-points): from 2.2 min (7 steps) to 2.5 min (8 steps) on 4 vCPUs, summing to 7.1 min.", "r²SCAN relaxation in a fixed cell for the elastic constants, 3 runs (60 atoms, 30 k-points): from 65 s (7 steps) to 4.2 min (8 steps) on 16 vCPUs, summing to 6.5 min.", "Together these used 2.2 vCPU-hours and 16 s of an H100."]}}